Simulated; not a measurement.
{"formula": "MgCo2SbO6", "space_group": "R3", "property": "Bader charges", "method": {"name": "r²SCAN+U (U = 2.3 eV on Co), with Bader's analysis of the density", "program": "our DFT code", "known_error": "In our tests on over 100 crystals, our DFT code's and VASP's mean charges of an element differed by 0.01 e in the median, and by about 0.3 e at most, in perchlorates, where our DFT code's match a calculation with all the electrons."}, "notes": ["Sites are numbered by element in the order of the structure's list, and are given only where an element's atoms differ by 0.05 e or more.", "A Bader charge is not an oxidation state: in a salt it's usually smaller, and in an alloy it also counts how the atoms share the space.", "Our own script averages the atoms' charges, and gives any maximum of the density on a bond between two like atoms of a non-metal or metalloid to those atoms.", "The values leave out spin–orbit coupling.", "The remaining notes are on the crystal's structure and ground state.", "In our tests on oxides, the gap in r²SCAN with a U missed measured ones by 0.5 eV on average, and was about as often too wide as too narrow.", "r²SCAN+U can choose the wrong magnetic order, or give one to a crystal that really has none."], "values": {"mean_charges_e": {"Mg": 1.77, "Co": 1.46, "Sb": 3.03, "O": -1.29}, "charges_of_unlike_sites_e": {"Co1": 1.52, "Co2": 1.4}, "mean_basin_volumes_Å3": {"Mg": 4.7, "Co": 8.4, "Sb": 9.0, "O": 12.1}}, "structure": {"cell": {"a": 5.066, "c": 13.924}, "sites": [["Mg", "3a", 0, 0, 0], ["Co", "3a", 0, 0, 0.2], ["Co", "3a", 0, 0, 0.7202], ["Sb", "3a", 0, 0, 0.5146], ["O", "9b", 0.0148, 0.305, 0.1126], ["O", "9b", 0.0342, 0.6883, 0.2702]], "relaxed_in": "r²SCAN+U (U = 2.3 eV on Co)", "starting_structure": "a calculated one from the Alexandria database"}, "ground_state": {"method": "r²SCAN+U", "program": "our DFT code", "energy_above_hull_meV_per_atom": 33, "magnetic_order": "ferromagnetic"}, "run_times": {"this_property": ["Our DFT code, r²SCAN+U single point with Bader charges (10 atoms, 8×8×8 k-mesh, spin-polarised): 41 s on 16 vCPUs (AMD EPYC)."]}}